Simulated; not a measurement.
{"formula": "CaNiZnGe2", "space_group": "I-4m2", "property": "electric field gradients and quadrupole couplings", "method": {"name": "r²SCAN", "program": "our DFT code", "known_error": "In our tests on 74 crystals, 83 quadrupole couplings of various elements lay typically 10% from the measured ones, and within 25% four times in five, though small ones can be far off."}, "notes": ["The gradients are for atoms at rest. Vzz is the tensor's principal value of largest size. A coupling is the size of eQVzz/h, for the isotope's tabulated quadrupole moment Q (Stone, IAEA, INDC(NDS)-0833, 2021).", "The gradient at Ni is less sure than the known error says. In our repeats of gradients over 0.3 × 10²¹ V/m² that passed our other checks, our DFT code's and VASP's sizes differed by over a quarter at 17 of 48 sites of Ni and 12 of 44 of Ir, against 4% of all others."], "caution": "Some of these results are doubtful; see the notes after them.", "structure": {"cell": {"a": 4.086, "c": 10.379}, "sites": [["Ca", "2a", 0, 0, 0], ["Ni", "2c", 0, 0.5, 0.25], ["Zn", "2d", 0, 0.5, 0.75], ["Ge", "4e", 0, 0, 0.3793]], "relaxed_in": "r²SCAN", "starting_structure": "a calculated one from the Alexandria database"}, "values": {"sites": {"Ca": {"Vzz_1e21_V_per_m2": 0.22, "asymmetry": 0.0, "isotope": "43Ca", "quadrupole_coupling_size_MHz": 0.221, "highest_NQR_line_MHz": 0.047}, "Ni": {"Vzz_1e21_V_per_m2": 1.32, "asymmetry": 0.0, "isotope": "61Ni", "quadrupole_coupling_size_MHz": 5.19, "highest_NQR_line_MHz": 2.59}, "Zn": {"Vzz_1e21_V_per_m2": -0.4, "asymmetry": 0.0, "Vzz_axis": "along c", "isotope": "67Zn", "quadrupole_coupling_size_MHz": 1.19, "highest_NQR_line_MHz": 0.356}, "Ge": {"Vzz_1e21_V_per_m2": 5.39, "asymmetry": 0.4, "isotope": "73Ge", "quadrupole_coupling_size_MHz": 25.5, "highest_NQR_line_MHz": 4.2}}}, "ground_state": {"method": "r²SCAN", "program": "our DFT code", "energy_above_hull_meV_per_atom": 18, "magnetic_order": "none"}, "notes_on_the_results": {"notes": ["At Ca, Ni and Ge, a coarser mesh of k-points may change the gradient by up to a quarter, or by 0.04 × 10²¹ V/m² where it is small."]}, "run_times": {"this_property": ["Our DFT code, r²SCAN single point with electric field gradients, 2 runs (5 atoms): 25 s (2,048 k-points) and 58 s (4,608 k-points) on 4 vCPUs (AMD EPYC)."]}}